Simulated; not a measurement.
{"material": "amorphous HfO₂", "defect": "Sn in place of Hf", "method": "These results are calculated by density functional theory, in the hybrid HSE06 unless a key names another functional. The film is modelled by 6 periodic cells, with no surface, which were chosen from 12 for a low energy and a wide gap. First the learned potential PET-MAD-S 1.6 quenched them from the melt at about 70 K/ps, with springs to keep hot anions from pairing. r²SCAN then aged each by keeping whichever of over 100 local disturbances lowered it, and r²SCAN+rVV10 relaxed it to zero stress. Plain r²SCAN then relaxed its atoms once more. Each site is a random Hf atom of a cell. The film only relaxes about the defect, and isn't melted or annealed with it, so an impurity that was there during growth may be bonded otherwise. Our plane-wave PAW DFT code relaxed each charge at fixed volume and spin, first in r²SCAN (500 eV) from distorted starts and from the neighbouring charges' structures, and then in HSE06 (450 eV) from the best of those, at Γ. Spin–orbit coupling and zero-point motion are left out. Charged cells have Kumagai and Oba's correction, and vertical levels that of Gake et al., both in our own code, with the film's dielectric constants from perturbation theory in r²SCAN, at Γ in one to three of its cells.", "known_error": "In our tests, mostly on vacancies, H and main-group guests in oxides and nitrides, a site's thermodynamic level in HSE06 moved by 0.05 eV in VASP at the same structures (root mean square), by 0.2 in a cell four times as large, and by 0.2 with 60% more starts, which moved a mean of six sites by 0.1. Most hardly moved, and a few by 1 eV or more. Those starts moved HSE06's vertical levels by 0.4 eV, and formation energies in both HSE06 and r²SCAN by 0.2, apart from two sites in Si₃N₄. Where we compared them, HSE06's gaps of such cells lay from about 1.5 eV under measured ones (SiO₂ and AlN) to about 1 over (Nb₂O₅), so whether a level near an edge is in a real film's gap isn't settled.", "check_against_measurements": "In HSE06, eleven vertical levels in amorphous oxides were 0.9 eV from measured absorption, photoemission and detrapping energies (root mean square), which misses our bar of 0.6, though an absorption also has the attraction that these leave out. The error in a change was 1.2 eV, against 2.1 for predicting none. HSE06's thermodynamic levels in two silicate glasses failed against redox potentials in melts: under 80% of pairs were in order, and changes were worse than predicting none. A melt compensates each charge and these cells don't, and the errors follow the defect's charge, by about 1 eV for each unit.", "definitions": "A level is the Fermi level at which two relaxed charges are equal in energy, whatever barrier lies between them. A vertical level keeps the atoms of its first charge, and has no attraction between electron and hole. Each method's edges are its own highest filled and lowest empty levels of the same cell with nothing added. They can be tail states, and they and the film's own traps can lie on the miscoordinated atoms that a fast quench leaves. U is the level at which a charge gains an electron less that at which it loses one. It is given only at sites where every carrier is on or beside the defect, and the spin on the Sn changes in both steps with no bond between anions made or broken, so its mean needn't be the difference of the mean levels. A carrier counts as spread if under about half of it lies in a sphere of 15 atoms' volume. So small a cell can't hold a shallow, hydrogen-like state. A state with no unpaired electron is spin-restricted. Each method has its own state of each charge, which is the lowest that it found, except that one with a spread carrier has to be 0.7 eV lower to count, and one with a carrier trapped elsewhere 0.5 eV. Charges that weren't tried can be lower, as the film itself can trap further carriers. A bond is any contact within 0.45 Å of the covalent radii's sum that no third atom bridges at over 80°. Formation energies have the Fermi level at the method's own valence edge, and exchange atoms with grey Sn and hcp Hf. They leave out what the glass itself gained, where undoing the defect shows a gain. If the Sn held all the change, its formal valence would be the charge plus 4. An atom's spin or share is that in its Voronoi cell.", "charges_tried": ["+1", "0", "−1", "−2"], "site": "4 of 6", "place_angstrom": [6.67, 1.88, 3.67], "bonds_of_the_Hf_that_was_there_in_r2scan": "O at 2.07, O at 2.07, O at 2.12, O at 2.13, O at 2.17, O at 2.23, O at 2.60 Å", "the_host_cells_atoms_by_number_of_bonds_in_r2scan": {"Hf": {"5": 1, "6": 12, "7": 23}, "O": {"2": 1, "3": 48, "4": 23}}, "structure_before_relaxing_made_from_the_r2scan_host": {"lattice_angstrom": [[10.731, 0.354, -0.204], [0.352, 11.184, -0.263], [-0.196, -0.263, 11.079]], "positions_angstrom": {"Hf1": [8.15, 4.39, 10.36], "Hf2": [6.52, 8.17, 0.96], "Hf3": [5.05, 9.75, 4.28], "Hf4": [5.68, 4.62, 1.51], "Hf5": [9.13, 2.59, 6.93], "Hf6": [9.93, 0.0, 9.22], "Hf7": [9.82, 0.9, 3.98], "Hf8": [9.76, 9.43, 1.29], "Hf9": [4.0, 7.22, 2.78], "Hf10": [4.37, 0.43, 7.4], "Hf11": [1.1, 4.89, 3.71], "Hf12": [6.21, 9.71, 9.57], "Hf13": [2.88, 9.16, 7.96], "Hf14": [6.88, 1.65, 9.15], "Hf15": [8.8, 4.62, 2.67], "Hf16": [0.75, 5.02, 8.54], "Hf17": [2.84, 2.95, 1.49], "Hf18": [4.22, 3.53, 9.6], "Hf19": [8.93, 1.56, 1.19], "Hf20": [5.09, 0.73, 1.25], "Hf21": [7.72, 10.66, 6.11], "Hf22": [0.79, 6.07, 0.69], "Hf23": [3.02, 6.62, 5.92], "Hf24": [1.5, 8.84, 3.81], "Hf25": [3.48, 6.77, 10.52], "Hf26": [1.32, 0.41, 6.57], "Hf27": [8.81, 7.66, 9.38], "Hf28": [3.44, 3.35, 5.3], "Hf29": [8.58, 8.11, 4.08], "Hf30": [6.2, 4.93, 4.94], "Hf31": [9.03, 5.56, 6.01], "Hf32": [1.25, 0.03, 1.23], "Hf33": [10.7, 8.42, 6.75], "Hf34": [1.67, 1.64, 9.66], "Hf35": [5.88, 6.75, 8.15], "O36": [5.63, 9.95, 0.49], "O37": [5.1, 6.67, 1.01], "O38": [7.47, 6.11, 9.5], "O39": [10.81, 1.42, 2.28], "O40": [2.19, 3.48, 8.79], "O41": [7.95, 0.95, 5.09], "O42": [9.07, 11.05, 2.36], "O43": [10.54, 1.93, 5.62], "O44": [8.76, 2.49, 3.21], "O45": [7.03, 6.04, 6.59], "O46": [2.13, 6.72, 3.82], "O47": [0.91, 9.97, 7.49], "O48": [4.83, 2.74, 2.04], "O49": [7.5, 5.55, 1.09], "O50": [7.88, 6.13, 4.14], "O51": [3.53, 10.28, 5.97], "O52": [2.49, 0.38, 8.3], "O53": [5.38, 7.78, 9.98], "O54": [5.5, 0.1, 5.78], "O55": [1.67, 4.58, 1.75], "O56": [1.22, 2.21, 0.44], "O57": [6.34, -0.13, 8.14], "O58": [2.55, 7.16, 1.2], "O59": [5.06, 2.26, 8.2], "O60": [8.18, 8.28, 2.1], "O61": [4.12, 7.58, 7.42], "O62": [6.98, 1.55, 1.65], "O63": [10.22, 4.3, 7.11], "O64": [2.44, 3.2, 3.6], "O65": [2.91, 1.73, 6.24], "O66": [9.73, 9.28, 8.5], "O67": [1.78, 5.71, 10.11], "O68": [10.23, 11.03, 0.0], "O69": [3.05, 0.75, 1.72], "O70": [9.72, 6.76, 7.74], "O71": [7.91, 3.78, 5.74], "O72": [10.1, 5.19, 10.02], "O73": [3.5, 1.85, 10.62], "O74": [8.49, 0.78, 7.7], "O75": [9.36, 9.54, 5.64], "O76": [4.84, 5.41, 3.28], "O77": [4.58, 10.01, 8.48], "O78": [1.73, 8.3, 5.84], "O79": [1.09, 10.66, 4.57], "O80": [3.34, 9.27, 3.18], "O81": [6.86, 3.97, 3.11], "O82": [3.91, 4.5, 0.41], "O83": [5.89, 0.49, 10.49], "O84": [5.64, 8.46, 2.71], "O85": [1.08, 9.51, 1.84], "O86": [5.39, 2.95, 4.89], "O87": [10.1, 4.61, 4.29], "O88": [6.19, 3.38, 10.49], "O89": [7.15, 8.39, 8.21], "O90": [10.33, 7.99, -0.09], "O91": [2.65, 8.36, 9.71], "O92": [4.42, 7.64, 4.81], "O93": [6.98, 9.12, 4.89], "O94": [10.78, 1.75, 8.21], "O95": [1.06, -0.29, 10.27], "O96": [4.49, 5.06, 6.08], "O97": [8.91, 12.51, 9.95], "O98": [8.02, 9.16, -0.31], "O99": [4.52, 5.47, 9.13], "O100": [-0.42, 8.39, 3.39], "O101": [1.52, 6.6, 7.56], "O102": [5.43, 0.21, 3.24], "O103": [2.0, 4.79, 5.6], "O104": [8.94, 3.34, 11.97], "O105": [10.29, 6.02, 2.15], "O106": [8.04, 3.32, 8.59], "O107": [10.03, 7.14, 5.25], "Sn108": [6.67, 1.88, 3.67]}}, "gap_in_hse06_ev": 5.55, "gap_in_r2scan_ev": 4.42, "levels": [{"charges": "+1/0", "above_valence_edge_in_hse06_ev": 1.11, "below_conduction_edge_in_hse06_ev": 4.44, "above_valence_edge_in_r2scan_ev": 0.61, "notes_on_hse06": ["Here the spin changes on the atoms beside the Sn, and hardly on the Sn itself."]}, {"charges": "0/−1", "above_valence_edge_in_hse06_ev": 4.04, "below_conduction_edge_in_hse06_ev": 1.51, "above_valence_edge_in_r2scan_ev": 3.22}, {"charges": "−1/−2", "above_valence_edge_in_hse06_ev": 3.31, "below_conduction_edge_in_hse06_ev": 2.24, "above_valence_edge_in_r2scan_ev": 2.62}, {"charges": "0/−2", "above_valence_edge_in_hse06_ev": 3.68, "below_conduction_edge_in_hse06_ev": 1.88, "above_valence_edge_in_r2scan_ev": 2.92}], "vertical_levels": [{"from_charge": "+1", "to_charge": "0", "above_valence_edge_in_hse06_ev": 3.31, "below_conduction_edge_in_hse06_ev": 2.24}, {"from_charge": "0", "to_charge": "−1", "above_valence_edge_in_hse06_ev": 5.46, "below_conduction_edge_in_hse06_ev": 0.09}, {"from_charge": "−1", "to_charge": "0", "above_valence_edge_in_hse06_ev": 2.34, "below_conduction_edge_in_hse06_ev": 3.21}, {"from_charge": "−1", "to_charge": "−2", "above_valence_edge_in_hse06_ev": 4.58, "below_conduction_edge_in_hse06_ev": 0.97}, {"from_charge": "−2", "to_charge": "−1", "above_valence_edge_in_hse06_ev": 2.12, "below_conduction_edge_in_hse06_ev": 3.43}], "u_by_charge_in_hse06_ev": {"−1": -0.73}, "states_in_hse06": [{"charge": "+1", "unpaired_electrons": 1, "carriers": "on or beside the defect", "lowest_of_the_charges_tried_at_fermi_levels": "below 1.11 eV", "formation_energy_in_r2scan_ev": 5.75, "correction_included_in_hse06_ev": -0.04, "bonds_of_the_added_Sn": "O at 2.00, O at 2.03, O at 2.04, O at 2.05, O at 2.18, O at 2.46 Å", "atoms_with_most_spin": [{"atom": "O62", "spin": 0.68, "from_the_added_atom_angstrom": 2.0, "bonds": "Sn at 2.03, Hf at 2.22 Å"}, {"atom": "O42", "spin": 0.26, "from_the_added_atom_angstrom": 3.3, "bonds": "Hf at 2.09, Hf at 2.13, Hf at 2.21 Å"}], "other_minima": [{"uncorrected_energy_over_this_in_hse06_ev": 1.42, "unpaired_electrons": 1}], "unpaired_electrons_tried_in_either_method": [1], "starts": {"HSE06": 3, "r²SCAN": 8}, "largest_force_ev_per_angstrom": 0.022, "relaxed_positions_of_atoms_that_moved_over_0.15_angstrom": {"Hf3": [4.91, 9.85, 4.26], "Hf5": [9.27, 2.64, 6.96], "Hf6": [10.03, -0.13, 9.15], "Hf7": [9.87, 0.69, 3.82], "Hf8": [9.63, 9.49, 1.15], "Hf13": [2.79, 9.39, 8.54], "Hf15": [8.93, 4.51, 2.59], "Hf19": [9.86, 1.67, 0.98], "Hf22": [0.88, 6.43, 0.89], "Hf23": [2.98, 6.77, 6.08], "Hf24": [1.37, 8.78, 3.74], "Hf25": [3.61, 6.66, 10.59], "Hf32": [1.68, -0.91, 1.11], "O37": [5.27, 6.59, 1.03], "O39": [11.22, 0.5, 2.2], "O40": [2.16, 3.51, 8.96], "O41": [7.91, 0.87, 4.74], "O42": [9.04, 11.4, 1.74], "O43": [10.45, 1.74, 5.56], "O44": [9.67, 2.5, 2.88], "O49": [7.6, 5.41, 1.16], "O51": [3.56, 10.42, 5.84], "O54": [5.49, 0.25, 5.7], "O56": [1.03, 2.13, 0.44], "O58": [2.84, 7.0, 1.27], "O61": [3.94, 7.68, 7.67], "O62": [6.99, 1.52, 1.81], "O67": [1.72, 5.91, 10.21], "O68": [10.7, 10.74, -0.19], "O69": [3.02, 0.56, 1.46], "O72": [9.99, 5.3, 9.86], "O75": [9.23, 9.52, 5.74], "O76": [5.01, 5.39, 3.33], "O77": [4.56, 10.14, 8.58], "O78": [1.58, 8.21, 5.67], "O80": [3.09, 9.36, 2.9], "O81": [7.05, 3.77, 3.19], "O85": [0.9, 8.52, 1.67], "O90": [10.09, 7.88, -0.14], "O91": [2.72, 8.55, 10.36], "O92": [4.24, 7.83, 4.82], "O95": [1.34, -0.44, 10.15], "O96": [4.53, 5.2, 6.08], "O97": [9.05, 12.25, 9.96], "O100": [-0.72, 9.19, 3.48], "O102": [5.18, 0.2, 3.2], "O104": [9.08, 3.36, 11.8], "O107": [10.02, 7.24, 5.1], "Sn108": [6.37, 1.76, 3.73]}}, {"charge": "0", "unpaired_electrons": 0, "lowest_of_the_charges_tried_at_fermi_levels": "above 1.11 eV and below 3.68 eV", "formation_energy_in_r2scan_ev": 6.35, "bonds_of_the_added_Sn": "O at 2.04, O at 2.04, O at 2.08, O at 2.10, O at 2.16, O at 2.29 Å", "unpaired_electrons_tried_in_either_method": [0], "starts": {"HSE06": 1, "r²SCAN": 9}, "largest_force_ev_per_angstrom": 0.014}, {"charge": "−1", "unpaired_electrons": 1, "carriers": "on or beside the defect", "formation_energy_in_r2scan_ev": 9.58, "correction_included_in_hse06_ev": 0.19, "bonds_of_the_added_Sn": "O at 2.08, O at 2.13, O at 2.18, O at 2.34, O at 2.36 Å", "atoms_with_most_spin": [{"atom": "Sn108", "spin": 0.44}, {"atom": "O86", "spin": 0.1, "from_the_added_atom_angstrom": 2.1, "bonds": "Hf at 1.98, Sn at 2.08, Hf at 2.15 Å"}], "unpaired_electrons_tried_in_either_method": [1], "starts": {"HSE06": 2, "r²SCAN": 11}, "largest_force_ev_per_angstrom": 0.041, "relaxed_positions_of_atoms_that_moved_over_0.15_angstrom": {"Hf3": [5.14, 9.93, 4.19], "Hf7": [9.89, 1.12, 4.01], "Hf30": [5.89, 5.22, 4.83], "O41": [8.33, 1.04, 5.37], "O42": [9.2, 11.11, 2.46], "O43": [10.73, 2.11, 5.61], "O51": [3.69, 10.23, 5.94], "O54": [5.61, 0.25, 5.74], "O76": [4.6, 5.26, 3.08], "O80": [3.37, 9.11, 3.44], "O81": [6.79, 4.13, 3.09], "O86": [5.26, 3.17, 4.83], "O92": [4.66, 7.0, 4.79], "O96": [4.34, 4.93, 6.24], "O102": [5.21, 0.18, 3.18], "Sn108": [6.55, 2.04, 3.66]}}, {"charge": "−2", "unpaired_electrons": 0, "carriers": "on or beside the defect", "lowest_of_the_charges_tried_at_fermi_levels": "above 3.68 eV", "formation_energy_in_r2scan_ev": 12.19, "correction_included_in_hse06_ev": 0.53, "bonds_of_the_added_Sn": "O at 2.17, O at 2.30, O at 2.38, O at 2.47 Å", "unpaired_electrons_tried_in_either_method": [0, 2], "starts": {"HSE06": 1, "r²SCAN": 17}, "largest_force_ev_per_angstrom": 0.022, "relaxed_positions_of_atoms_that_moved_over_0.15_angstrom": {"Hf7": [9.96, 1.17, 4.01], "Hf30": [5.85, 5.27, 4.82], "O39": [10.93, 1.53, 2.24], "O41": [8.48, 0.97, 5.46], "O42": [9.27, 11.13, 2.49], "O43": [10.81, 2.15, 5.62], "O44": [8.9, 2.67, 3.14], "O49": [7.47, 5.68, 1.02], "O54": [5.62, 0.19, 5.76], "O62": [7.03, 1.41, 1.59], "O74": [8.5, 0.73, 7.88], "O75": [9.34, 9.44, 5.74], "O76": [4.57, 5.27, 3.06], "O80": [3.37, 9.09, 3.42], "O81": [6.79, 4.19, 3.09], "O86": [5.19, 3.3, 4.86], "O92": [4.64, 7.04, 4.78], "O96": [4.3, 5.01, 6.3], "O102": [5.12, -0.01, 3.15], "Sn108": [6.62, 2.02, 3.85]}}]}